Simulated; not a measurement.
{"formula": "Na4EuGe2Te6", "space_group": "C2", "property": "relaxed structure and formation energy", "method": {"name": "r²SCAN+rVV10", "program": "dft"}, "notes": ["A learned potential took the relaxation's first steps, and DFT finished it. No distortion of lower symmetry was looked for, except any that an order of spins or orbitals brings, so the crystal may be unstable against one.", "The values with spin–orbit coupling rest on a further run, with no atom moved and the spins started along c. All the others leave it out.", "The hull is built from a list of measured and predicted phases of these elements, in the same method. Most of those were relaxed by a learned potential and then loosely by DFT, which in a few left the potential's cell as it was.", "A label such as Na1 counts that element's sites, in the structure's order.", "Our list of phases has no other structure of this formula, so none was compared.", "r²SCAN can make the volume of a compound of divalent Eu 5% too small.", "Its gap is called direct or indirect in the zone of the magnetic cell, which is twice as large as the crystal's primitive cell and folds its bands. r²SCAN puts europium's filled 4f states too high, so the real gap may be much wider than r²SCAN's.", "Its band edges weren't searched for again with spin–orbit coupling, so its gap with that may be too wide. Its two gaps alone don't show whether spin–orbit coupling has inverted the bands.", "With spin–orbit coupling a gap in r²SCAN+rVV10 is usually too narrow, unless the bands are inverted, so it needn't be nearer the real one than the gap without.", "r²SCAN+rVV10 can choose the wrong magnetic order, or give one to a crystal that really has none."], "structure": {"cell": {"a": 7.644, "b": 13.23, "c": 8.425, "beta": 107.56}, "sites": [["Na", "2a", 0, -0.0014, 0], ["Na", "2a", 0, 0.3334, 0], ["Na", "2a", 0, 0.6676, 0], ["Na", "2b", 0, 0.5, 0.5], ["Eu", "2b", 0, 0.8332, 0.5], ["Ge", "4c", 0.0503, 0.1664, 0.6527], ["Te", "4c", 0.2411, 0.1662, 0.2521], ["Te", "4c", 0.2433, 0.3284, 0.7477], ["Te", "4c", 0.2445, 0.0049, 0.7489]], "relaxed_in": "r²SCAN+rVV10", "before_relaxation": {"source": "a guess, made by putting other elements into another crystal's structure, and relaxing or resizing it with learned potentials", "space_group": "C2", "cell": {"a": 7.687, "b": 13.301, "c": 8.503, "beta": 107.49}, "sites": [["Na", "2a", 0, 0, 0], ["Na", "2a", 0, 0.332, 0], ["Na", "2a", 0, 0.667, 0], ["Na", "2b", 0, 0.5011, 0.5], ["Eu", "2b", 0, 0.8333, 0.5], ["Ge", "4c", 0.0496, 0.1668, 0.6517], ["Te", "4c", 0.2417, 0.1665, 0.2536], ["Te", "4c", 0.2423, 0.3286, 0.7461], ["Te", "4c", 0.2428, 0.0051, 0.7469]]}}, "values": {"formation_energy_eV_per_atom": -0.904, "energy_above_hull_meV_per_atom": 0, "cohesive_energy_eV_per_atom": 3.22, "band_gap_eV": 0.25, "gap_is_direct": true, "least_direct_gap_eV": 0.25, "density_g_per_cm3": 4.72, "volume_Å3_per_atom": 31.24, "magnetic_order": "antiferromagnetic", "kind_of_order_is_decided_in_this_method": true, "net_moment_μB_per_formula_unit": 0.0, "formation_energy_with_spin_orbit_eV_per_atom": -0.899, "band_gap_with_spin_orbit_eV": 0.08, "dimensions_of_bonding": 3, "is_polar": true, "nearest_neighbours_Å": {"Ge–Ge": 2.45, "Ge–Te": 2.58, "Na–Te": 3.22, "Eu–Te": 3.27}, "neighbours": {"Na1, Na2, Na3 and Na4": "6 Te at 3.22 to 3.31 Å [NaTe₆ octahedron, angles 83 to 97°]", "Eu": "6 Te at 3.27 Å [EuTe₆ octahedron, angles 87 to 95°]", "Ge": "1 Ge at 2.45 Å and 3 Te (1 at 2.58 and 2 at 2.59 Å) [GeTe₃, with angles of 112°]", "Te1, Te2 and Te3": "1 Ge at 2.58 to 2.59 Å, 4 Na at 3.22 to 3.31 Å and 1 Eu at 3.27 Å"}, "shortest_distances_of_other_pairs_Å": {"Na–Ge": 3.78}, "lowest_mixture_of_other_formulas": [{"formula": "Na4Ge2Te5", "space_group": "P-1", "share_of_atoms": 0.793, "formation_energy_eV_per_atom": -0.702, "structure_is_from": "the Materials Project"}, {"formula": "NaEu4Te5", "space_group": "Immm", "share_of_atoms": 0.192, "formation_energy_eV_per_atom": -1.797, "structure_is_by_analogy": true}, {"formula": "GeTe", "space_group": "R-3m", "share_of_atoms": 0.01, "formation_energy_eV_per_atom": -0.069, "structure_is_from": "Alexandria"}, {"formula": "Ge", "share_of_atoms": 0.005}], "energy_above_that_mixture_meV_per_atom": -2}, "notes_on_the_results": {"notes": ["Through their 6 Te, Na1 to Na3 each share edges with 8 Na, 2 Eu and 2 Ge, and corners with 2 Na (Na–Te–Na 177°), 2 Eu and 2 Ge. Through its 6 Te, Na4 shares edges with 6 Na and 3 Eu, and corners with 6 Na (Na–Te–Na 177°) and 6 Ge. Through its 6 Te, Eu shares edges with 9 Na, and corners with 6 Na and 6 Ge. Through its 3 Te, Ge shares edges with 3 Na, and corners with 6 Na and 3 Eu.", "The formation energy is relative to bcc Na, distorted bcc Eu (antiferromagnetic in r²SCAN+rVV10), diamond Ge and trigonal Te.", "The relaxed crystal is itself among the listed phases, one built by analogy with a form of Na₄EuSi₂Te₆.", "The spins lie 7.6 Å or more apart and hardly couple, so they would be paramagnetic at all but the lowest temperatures."], "on_the_method": {"known_error": "On compounds with a large volume per atom in our tests, it missed measured formation enthalpies by 0.06 eV per atom and volumes by 1.7% on average. Its competing phases and elements may have used any of our builds. Put on one zero, their energies agreed within 0.13 meV per atom in nine of ten, but about one magnetic run in fifty ended in another state."}}, "run_times": {"relaxation_and_ground_state": ["The learned potential PET-OMat, first guess at the structure, which DFT may not use (13 atoms): 12 s on 4 vCPUs (AMD EPYC).", "r²SCAN+rVV10 single point, 3 runs (13 atoms, spin-polarised): from 34 s (30 k-points, light settings) to 62 s (3×3×3 k-mesh) on 4 vCPUs, summing to 2.2 min.", "r²SCAN+rVV10 single point, 12 runs (spin-polarised): from 10 s (13 atoms, 42 k-points, light settings) to 50 s (26 atoms, 48 k-points) on 16 vCPUs (AMD EPYC), summing to 3.9 min.", "r²SCAN+rVV10 relaxation (13 atoms, 48 k-points, spin-polarised, 6 steps): 32 s on 16 vCPUs (AMD EPYC).", "r²SCAN+rVV10 single point with band energies, 4 runs (26 atoms, spin-polarised): from 32 s (18 k-points, bands at 14 k-points) to 3.0 min (48 k-points, bands at 108 k-points) on 16 vCPUs (AMD EPYC), summing to 7.5 min.", "r²SCAN+rVV10+SOC single point with band energies (26 atoms, 18 k-points, bands at 14 k-points): 1.8 min on 16 vCPUs (AMD EPYC).", "Together these used 3.8 vCPU-hours."]}}